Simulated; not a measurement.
{"formula": "NbPd4Cu", "space_group": "C2/m", "property": "optical response and colour of a metal", "method": {"name": "r²SCAN", "program": "dft", "known_error": "In our tests on 21 metals, its reflectance near 633 nm missed the measured one by 4 percentage points in the median, but by 19 to 28 in copper, TiN and AuAl₂, and in an earlier test by 38 in VN."}, "notes": ["The spectrum is that of independent particles, without local fields or spin–orbit coupling. The free electrons' damping isn't calculated, but taken as 0.1 eV. The transitions between bands are smeared by 0.1 eV, and their lifetimes, which would smooth peaks and dips, are left out.", "A reflectance is a flat surface's at normal incidence, and the colour is that of its mirror reflection in daylight. They and ε are means over polarisations. The film is free-standing and has that mean ε, and the sunlight is AM1.5G. The sphere is far smaller than the wavelength, and a value for a range is a mean over photon energy.", "The lowest plasmon is taken as the first energy at which ε₁ rises through zero with an ε₂ under 2, or under 5 if that zero is sharp. The strongest peak of energy loss can lie far higher. Over 8 eV ε₁ often grazes zero, so the plasmon can be many eV wide, and another zero could have counted. Its energy hasn't been tested against measurement."], "structure": {"cell": {"a": 9.143, "b": 3.655, "c": 5.608, "beta": 109.1}, "sites": [["Nb", "2a", 0, 0, 0], ["Pd", "4i", 0.3376, 0, 0.1721], ["Pd", "4i", 0.3451, 0, 0.6678], ["Cu", "2c", 0, 0, 0.5]], "relaxed_in": "r²SCAN", "starting_structure": "a calculated one from the Alexandria database"}, "values": {"unscreened_plasma_energy_of_free_electrons_eV": 3.85, "least_unscreened_plasma_energy_over_polarisations_eV": 3.48, "polarisation_of_plasmon_and_onset": "in the direction in which the crystal conducts best", "lowest_plasmon_eV": 8.75, "interband_onset_eV": null, "reflectance_percent": {"450 nm": 61, "550 nm": 57, "633 nm": 59, "650 nm": 59}, "permittivity_at_633_nm": {"ε1": 4.1, "ε2": 30}, "interband_ε2": {"0.5 eV": 47, "0.75 eV": 36, "1 eV": 35, "1.25 eV": 34, "1.5 eV": 33, "2 eV": 29, "3 eV": 26, "5 eV": 6.7}, "colour_CIELAB": {"L*": 80, "a*": 2, "b*": -3, "C*": 4}, "sunlight_absorbed_by_an_opaque_piece_percent": 40, "daylight_through_a_10_nm_film_percent": 15, "width_of_hyperbolic_range_eV": 0.0, "absorption_of_a_small_sphere_in_water_um2_per_um3": {"400 to 700 nm": 8.7, "700 to 1350 nm": 3.4}, "mean_interband_ε2_from_800_to_2500_nm": 36}, "ground_state": {"method": "r²SCAN", "program": "dft", "energy_above_hull_meV_per_atom": 32, "magnetic_order": "none"}, "notes_on_the_results": {"notes": ["The free electrons' plasma energy is 3.85 eV (4.1 at 7° from c, 4.0 along b and 3.5 nearly perpendicular to the bc plane). The plasmon is given for light polarised in the direction in which the crystal conducts best. That polarisation's ε₁ first rises through zero at 0.67 eV, but with an ε₂ of 54 that is too damped to count as a plasmon. The lowest zero that is sharp, or has little loss, is the plasmon at 8.75 eV.", "For light polarised in the direction in which the crystal conducts best, the ε₂ of the transitions between bands is already over 1 at 0.3 eV, the lowest energy that is looked at, so no onset is given. A clear window, in which it stays under 1 just above the plasmon, is looked for only where the plasmon lies under 5 eV.", "At 633 nm, by axis, ε is −3.5 + 29i at 3° from c, 7.3 + 29i along b and 8.4 + 32i nearly perpendicular to the bc plane. Depending on the polarisation, the reflectance runs from 56 to 61%, a contrast of 5 points.", "The absorption of a small sphere of it in water has no strong, clear peak between 0.5 and 5 eV, but rises to 78 μm² per μm³ by 5 eV. The sphere's plasmon needs ε₁ near −3.5 and a small ε₂.", "From 1.69 eV to 2.81 eV, ε₁ is negative for one polarisation and positive for another, and that is the widest of several such stretches. But to count as hyperbolic it has to be larger in size than ε₂ in both, and no such range is 0.05 eV wide. Within that stretch it comes nearest at 2.66 eV, where ε is −5.1 + 27i nearly perpendicular to the ab plane and 5.7 + 31i along b."]}, "run_times": {"this_property": ["r²SCAN single point with independent-particle optics (6 atoms, 672 k-points, 336-point k-mesh for the optics, 106 bands, k·p interpolation between the k-points): 2.0 min on 4 vCPUs (AMD EPYC)."]}}